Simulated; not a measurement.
{"formula": "Cu2CdSiSeS3", "space_group": "Cm", "property": "shifts of the vibrations at Γ with pressure", "method": {"name": "harmonic modes at Γ, from force constants by perturbation theory in r²SCAN, in cells with 2% less and more volume, with the shape and atoms relaxed", "program": "The DFT code, with our own scripts for the modes and their slopes", "known_error": "In our tests on 14 insulators without moments, half of 62 measured slopes, all under 10 cm⁻¹ per GPa, were met within 0.4, and nine in ten within 1.1."}, "notes": ["A Grüneisen parameter is −d ln ν/d ln V, and a slope is that times the frequency over the bulk modulus, both at zero pressure and 0 K.", "In our tests, two codes' Grüneisen parameters differed by up to 0.15 for lines above 170 cm⁻¹, and mostly by up to 0.4 for those from 90 to 150, and none under 90 was compared. For a line near 90 cm⁻¹ that pressure softens fast, they were −5.9 and −4.4.", "Polar modes are taken at their transverse frequencies.", "The cell's angles change too, so the axes' changes needn't add up to the volume's.", "The remaining notes are on the crystal's structure and ground state.", "r²SCAN puts Cu's and Ag's filled d levels too high, so such a compound's gap is typically 0.6 to 1.1 eV too narrow, and can close."], "values": {"highest_mode_slope_cm-1_per_GPa": 8.0, "highest_mode_gruneisen_parameter": 1.25, "least_gruneisen_parameter_of_modes_from_50_cm-1": -1.9, "modes": [{"frequency_cm-1": 56, "symmetry": "A′", "allowed_in": "Raman and infrared", "gruneisen_parameter": -1.9, "slope_cm-1_per_GPa": -1.4, "kinetic_energy_and_motion": "Cu 41%, Cd 38%"}, {"frequency_cm-1": 57, "symmetry": "A″", "allowed_in": "Raman and infrared", "gruneisen_parameter": -1.7, "slope_cm-1_per_GPa": -1.2, "kinetic_energy_and_motion": "Cd 49%, Cu 30%"}, {"frequency_cm-1": 77, "symmetry": "A″", "allowed_in": "Raman and infrared", "gruneisen_parameter": 0.8, "slope_cm-1_per_GPa": 0.8, "kinetic_energy_and_motion": "Cu 89%"}, {"frequency_cm-1": 83, "symmetry": "A′", "allowed_in": "Raman and infrared", "gruneisen_parameter": 0.5, "slope_cm-1_per_GPa": 0.5, "kinetic_energy_and_motion": "Cd 65%"}, {"frequency_cm-1": 109, "symmetry": "A′", "allowed_in": "Raman and infrared", "gruneisen_parameter": 1.5, "slope_cm-1_per_GPa": 2.1, "kinetic_energy_and_motion": "Cu 80%"}, {"frequency_cm-1": 113, "symmetry": "A″", "allowed_in": "Raman and infrared", "gruneisen_parameter": 1.9, "slope_cm-1_per_GPa": 2.7, "kinetic_energy_and_motion": "Cu 86%"}, {"frequency_cm-1": 145, "symmetry": "A′", "allowed_in": "Raman and infrared", "gruneisen_parameter": 2.5, "slope_cm-1_per_GPa": 4.7, "kinetic_energy_and_motion": "Cu 55%, Se 31%"}, {"frequency_cm-1": 167, "symmetry": "A″", "allowed_in": "Raman and infrared", "gruneisen_parameter": 2.7, "slope_cm-1_per_GPa": 5.8, "kinetic_energy_and_motion": "Cu 40%, Se 35%"}, {"frequency_cm-1": 170, "symmetry": "A′", "allowed_in": "Raman and infrared", "gruneisen_parameter": 1.88, "slope_cm-1_per_GPa": 4.1, "kinetic_energy_and_motion": "Se 29%, Cd 27%, Cu 22%"}, {"frequency_cm-1": 205, "symmetry": "A″", "allowed_in": "Raman and infrared", "gruneisen_parameter": 1.55, "slope_cm-1_per_GPa": 4.1, "kinetic_energy_and_motion": "Se 34%, S 33%, Si 16%"}, {"frequency_cm-1": 206, "symmetry": "A′", "allowed_in": "Raman and infrared", "gruneisen_parameter": 1.62, "slope_cm-1_per_GPa": 4.3, "kinetic_energy_and_motion": "Se 45%, S 25%"}, {"frequency_cm-1": 263, "symmetry": "A″", "allowed_in": "Raman and infrared", "gruneisen_parameter": 1.68, "slope_cm-1_per_GPa": 5.7, "kinetic_energy_and_motion": "S 86%"}, {"frequency_cm-1": 266, "symmetry": "A′", "allowed_in": "Raman and infrared", "gruneisen_parameter": 2.14, "slope_cm-1_per_GPa": 7.3, "kinetic_energy_and_motion": "S 72%"}, {"frequency_cm-1": 273, "symmetry": "A″", "allowed_in": "Raman and infrared", "gruneisen_parameter": 1.69, "slope_cm-1_per_GPa": 6.0, "kinetic_energy_and_motion": "S 91%"}, {"frequency_cm-1": 284, "symmetry": "A′", "allowed_in": "Raman and infrared", "gruneisen_parameter": 1.36, "slope_cm-1_per_GPa": 5.0, "kinetic_energy_and_motion": "S 90%"}, {"frequency_cm-1": 294, "symmetry": "A′", "allowed_in": "Raman and infrared", "gruneisen_parameter": 1.08, "slope_cm-1_per_GPa": 4.1, "kinetic_energy_and_motion": "S 84%"}, {"frequency_cm-1": 296, "symmetry": "A″", "allowed_in": "Raman and infrared", "gruneisen_parameter": 1.78, "slope_cm-1_per_GPa": 6.8, "kinetic_energy_and_motion": "S 90%"}, {"frequency_cm-1": 338, "symmetry": "A′", "allowed_in": "Raman and infrared", "gruneisen_parameter": 1.04, "slope_cm-1_per_GPa": 4.5, "kinetic_energy_and_motion": "S 68%, Si 20%"}, {"frequency_cm-1": 436, "symmetry": "A′", "allowed_in": "Raman and infrared", "gruneisen_parameter": 1.19, "slope_cm-1_per_GPa": 6.7, "kinetic_energy_and_motion": "Si 61%, S 35%; stretches Si–Se and Si–S"}, {"frequency_cm-1": 469, "symmetry": "A″", "allowed_in": "Raman and infrared", "gruneisen_parameter": 1.24, "slope_cm-1_per_GPa": 7.5, "kinetic_energy_and_motion": "Si 59%, S 41%; stretches Si–S"}, {"frequency_cm-1": 493, "symmetry": "A′", "allowed_in": "Raman and infrared", "gruneisen_parameter": 1.25, "slope_cm-1_per_GPa": 8.0, "kinetic_energy_and_motion": "Si 63%, S 37%; stretches Si–S"}], "bulk_modulus_GPa": 77, "percent_change_of_axes_for_1_percent_of_volume": {"a": 0.28, "b": 0.29, "c": 0.37}}, "structure": {"cell": {"a": 7.823, "b": 7.805, "c": 6.473, "beta": 126.49}, "sites": [["Cu", "4b", 0, 0.2357, 0], ["Cd", "2a", 0.4908, 0, 0.4784], ["Si", "2a", 0.9813, 0, 0.4806], ["Se", "2a", 0.3443, 0, 0.7537], ["S", "2a", 0.8945, 0, 0.7394], ["S", "4b", 0.3595, 0.2823, 0.2265]], "relaxed_in": "r²SCAN", "starting_structure": "a calculated one from the Open Quantum Materials Database"}, "ground_state": {"method": "r²SCAN", "program": "dft", "energy_above_hull_meV_per_atom": 14, "magnetic_order": "none"}, "notes_on_the_results": {"notes": ["A separate calculation of its harmonic spectrum, by frozen waves, found no imaginary mode at its own wavevectors."]}, "run_times": {"this_property": ["r²SCAN relaxation in a fixed cell, 7 runs (8 atoms, 245 k-points): from 10 s (2 steps) to 28 s (5 steps) on 16 vCPUs (AMD EPYC), summing to 2.2 min.", "r²SCAN DFPT Γ-point phonons with their ground state, 4 runs (8 atoms): from 43 s (128 k-points) to 67 s (600 k-points) on 16 vCPUs, summing to 3.8 min.", "Together these used 97 vCPU-minutes."]}}